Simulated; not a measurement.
{"formula": "AgRuO3", "space_group": "Pmmm", "property": "magnetic ground state among collinear orders", "method": {"name": "r²SCAN", "program": "dft", "known_error": "On oxides and halides that come out as metals without a U in our tests, it told rightly whether a magnet has a net moment or is an antiferromagnet in 25 of 44, and gave moments to 32 of 38 that have no magnetic order. Its competing phases and elements may have used any of our builds. Put on one zero, their energies agreed within 0.13 meV per atom in nine of ten, but about one magnetic run in fifty ended in another state."}, "notes": ["The moments are spins alone, and a site's is that within a sphere whose radius is about 0.4 of its atom's shortest bond. That holds only a third to three quarters of a 4d or 5d ion's spin.", "Without a U, r²SCAN can turn an insulating oxide or halide with moments into a metal.", "r²SCAN can give a metal moments that are too large, or that the real one lacks, and can choose the wrong order."], "caution": "Some of these results are doubtful; see the notes after them.", "structure": {"cell": {"a": 3.056, "b": 3.669, "c": 5.344}, "sites": [["Ag", "1a", 0, 0, 0], ["Ru", "1h", 0.5, 0.5, 0.5], ["O", "1d", 0.5, 0, 0.5], ["O", "2r", 0, 0.5, 0.2542]], "relaxed_in": "r²SCAN", "starting_structure": "a calculated one from the Alexandria database"}, "values": {"magnetic_order": "antiferromagnetic", "kind_of_order_is_decided_in_this_method": true, "net_moment_μB_per_formula_unit": 0.0, "site_moments_μB": {"Ru": [0.76, -0.76]}, "list_of_orders": [{"order": "the ground state's order (spins opposed in all of the Ru–Ru pairs at 3.07 Å, all at 3.64 Å and none at 5.35 Å)", "energy_meV_per_magnetic_atom": -52}, {"order": "spins opposed in none of the Ru–Ru pairs at 3.07 Å, all at 3.64 Å and none at 5.35 Å", "energy_meV_per_magnetic_atom": -46}, {"order": "spins opposed in none of the Ru–Ru pairs at 3.07 Å, all at 3.64 Å and all at 5.35 Å", "energy_meV_per_magnetic_atom": -25}, {"order": "no moments", "energy_meV_per_magnetic_atom": 0}]}, "ground_state": {"method": "r²SCAN", "program": "dft", "energy_above_hull_meV_per_atom": 14}, "notes_on_the_results": {"notes": ["By their coarse meshes of k-points, the list's energies can be several meV off.", "The crystal lies 14 meV per atom above another structure of this formula, one from our own calculations in space group R-3c.", "Spins are opposed in all of the Ru–Ru pairs at 3.06 Å and in all at 3.67 Å. The spins form alternating (110) layers, 2.3 Å apart. The pairs that O bridges at over 140° are Ru–O–Ru at 3.67 Å (180°), all opposed.", "This is the lowest state found from nine collinear starts. The list's distances and energies, per Ru, are from rougher runs with fewer k-points, on the structure relaxed from parallel spins. With the two compared states relaxed and with the full k-points, this state lies 55 meV per Ru below the state without moments.", "The ground state leaves out spin–orbit coupling, which is strong on Ru, and can change or remove the moments, and with them the order and any gap."]}}